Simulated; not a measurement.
{"formula": "LiInGeO4", "space_group": "Pnma", "property": "phonon spectrum", "method": {"name": "harmonic phonons by finite displacements in r²SCAN", "program": "The DFT code for the forces and phonopy 4.13 for the interpolation, with our own scripts for the force constants and sums", "known_error": "In our tests of r²SCAN on insulators without moments, the highest optical frequency at Γ, without any longitudinal shift, was typically 1.3% from the measured one (91 crystals) and the entropy at 298 K 1.2% (62), with nine in ten within about 6 and 4%, but one soft polar mode was 30% too low."}, "notes": ["The force constants are from frozen waves at 8 distinct wavevectors, on a superlattice that is at least 9 Å across.", "The LO–TO splitting is from Born charges and ε∞ found by perturbation theory with r²SCAN.", "The optical frequencies at Γ are without the shift of the longitudinal modes.", "On a superlattice under 10 Å across the displacements may be off by 5% or more, since it has few of the long waves on which they rest.", "The sums over the modes are given whether or not the crystal survives to each temperature, and leave out anharmonicity and thermal expansion.", "An instability between the calculated wavevectors could be missed, as could a weak one to a uniform strain.", "The Debye temperature is that of a Debye spectrum with the same mean frequency, and can lie far from the usual one, which rests on the sound waves.", "The dispersion's lines are in the reciprocal axes of the conventional cell, and run from Γ up to the wave that doubles the primitive cell. A point with * is interpolated, which is least sure for the lowest branches, and can make a real mode imaginary. At ζ = 0 the longitudinal modes have their shift for that direction. On a superlattice under 10 Å across, a low mode with * can be off by half or more, as one was in our test of HfVGe.", "Wavevectors q are in the reciprocal axes of the conventional cell.", "The remaining notes are on the crystal's structure and ground state.", "The gap in r²SCAN is typically 20 to 30% too narrow, by our tests."], "structure": {"cell": {"a": 10.738, "b": 6.088, "c": 4.999}, "sites": [["Li", "4a", 0, 0, 0], ["In", "4c", 0.2282, 0.25, 0.4912], ["Ge", "4c", 0.4135, 0.25, 0.9395], ["O", "4c", 0.0599, 0.25, 0.712], ["O", "4c", 0.4064, 0.25, 0.2847], ["O", "8d", 0.166, 0.5317, 0.2721]], "relaxed_in": "r²SCAN", "starting_structure": "a calculated one from the Materials Project"}, "values": {"has_imaginary_modes": false, "highest_frequency_cm-1": 854, "optical_frequencies_at_gamma_cm-1": [77, 81, 81, 120, 122, 125, 126, 126, 137, 143, 145, 145, 158, 159, 171, 171, 176, 183, 196, 199, 199, 200, 200, 205, 213, 231, 240, 244, 246, 252, 261, 275, 276, 288, 293, 302, 302, 312, 329, 331, 337, 349, 362, 376, 377, 380, 388, 389, 400, 403, 404, 410, 417, 426, 426, 438, 463, 466, 477, 484, 487, 508, 511, 530, 546, 648, 648, 671, 672, 709, 717, 740, 752, 768, 771, 772, 774, 789, 798, 806, 839], "highest_longitudinal_frequency_at_gamma_cm-1": 854, "frequencies_at_zone_boundary_cm-1": {"q = (1/2, 0, 0)": [47, 47, 47, 47, 91, 91, 101, 101, 124, 124, 140, 140, 146, 146, 149, 149, 166, 166, 181, 181, 182, 182, 188, 188, 205, 205, 219, 219, 240, 240, 251, 251, 261, 261, 266, 266, 298, 298, 302, 302, 322, 322, 333, 333, 363, 363, 375, 375, 397, 397, 400, 400, 409, 409, 418, 418, 425, 425, 465, 465, 466, 466, 486, 486, 510, 510, 552, 552, 648, 648, 671, 671, 712, 712, 757, 757, 772, 772, 775, 775, 801, 801, 841, 841], "q = (0, 1/2, 0)": [80, 80, 81, 81, 98, 98, 110, 110, 131, 131, 143, 143, 146, 146, 154, 154, 164, 164, 184, 184, 185, 185, 195, 195, 220, 220, 222, 222, 239, 239, 261, 261, 265, 265, 275, 275, 292, 292, 310, 310, 322, 322, 344, 344, 354, 354, 367, 367, 369, 369, 372, 372, 415, 415, 415, 415, 448, 448, 453, 453, 472, 472, 481, 481, 521, 521, 529, 529, 680, 680, 695, 695, 734, 734, 747, 747, 769, 769, 773, 773, 794, 794, 813, 813], "q = (0, 0, 1/2)": [84, 84, 92, 92, 101, 101, 116, 116, 117, 117, 127, 127, 152, 152, 153, 153, 167, 167, 176, 176, 183, 183, 203, 203, 204, 204, 208, 208, 228, 228, 245, 245, 264, 264, 282, 282, 291, 291, 303, 303, 317, 317, 319, 319, 332, 332, 339, 339, 369, 369, 391, 391, 413, 413, 432, 432, 444, 444, 453, 453, 461, 461, 492, 492, 521, 521, 572, 572, 658, 658, 661, 661, 718, 718, 740, 740, 779, 779, 781, 781, 809, 809, 823, 823], "q = (1/2, 1/2, 0)": [84, 84, 84, 84, 100, 100, 100, 100, 138, 138, 138, 138, 151, 151, 151, 151, 172, 172, 172, 172, 189, 189, 189, 189, 221, 221, 221, 221, 252, 252, 252, 252, 271, 271, 271, 271, 301, 301, 301, 301, 331, 331, 331, 331, 360, 360, 360, 360, 371, 371, 371, 371, 416, 416, 416, 416, 455, 455, 455, 455, 470, 470, 470, 470, 527, 527, 527, 527, 687, 687, 687, 687, 738, 738, 738, 738, 771, 771, 771, 771, 806, 806, 806, 806], "q = (1/2, 0, 1/2)": [86, 86, 94, 94, 97, 97, 107, 107, 118, 118, 144, 144, 151, 151, 156, 156, 165, 165, 178, 178, 182, 182, 197, 197, 203, 203, 204, 204, 238, 238, 239, 239, 264, 264, 283, 283, 291, 291, 310, 310, 313, 313, 316, 316, 332, 332, 339, 339, 373, 373, 388, 388, 413, 413, 430, 430, 444, 444, 453, 453, 466, 466, 490, 490, 518, 518, 574, 574, 658, 658, 661, 661, 726, 726, 732, 732, 779, 779, 781, 781, 813, 813, 820, 820], "q = (0, 1/2, 1/2)": [98, 98, 108, 108, 108, 108, 124, 124, 131, 131, 146, 146, 149, 149, 157, 157, 169, 169, 173, 173, 192, 192, 198, 198, 214, 214, 228, 228, 230, 230, 248, 248, 276, 276, 278, 278, 284, 284, 291, 291, 296, 296, 312, 312, 337, 337, 344, 344, 367, 367, 373, 373, 420, 420, 424, 424, 450, 450, 457, 457, 482, 482, 489, 489, 528, 528, 539, 539, 688, 688, 693, 693, 710, 710, 727, 727, 779, 779, 781, 781, 806, 806, 816, 816], "q = (1/2, 1/2, 1/2)": [98, 98, 98, 98, 115, 115, 115, 115, 145, 145, 145, 145, 150, 150, 150, 150, 176, 176, 176, 176, 196, 196, 196, 196, 214, 214, 214, 214, 242, 242, 242, 242, 276, 276, 276, 276, 287, 287, 287, 287, 305, 305, 305, 305, 340, 340, 340, 340, 370, 370, 370, 370, 421, 421, 421, 421, 456, 456, 456, 456, 483, 483, 483, 483, 534, 534, 534, 534, 691, 691, 691, 691, 718, 718, 718, 718, 780, 780, 780, 780, 812, 812, 812, 812]}, "dispersion_cm-1": {"(ζ, 0, 0)": {"ζ = 0": [0, 0, 0, 77, 81, 81, 120, 122, 125, 126, 126, 137, 143, 145, 145, 158, 160, 171, 171, 176, 183, 196, 199, 199, 200, 205, 213, 229, 231, 240, 244, 246, 252, 261, 275, 276, 288, 293, 302, 302, 322, 329, 331, 337, 362, 372, 376, 377, 388, 389, 401, 403, 404, 409, 410, 426, 426, 438, 446, 463, 466, 477, 484, 488, 508, 511, 546, 558, 648, 648, 671, 672, 709, 717, 752, 758, 771, 772, 774, 788, 789, 806, 839, 843], "ζ = 1/4*": [25, 25, 44, 66, 71, 92, 110, 123, 124, 126, 132, 135, 139, 144, 152, 154, 161, 172, 175, 180, 183, 187, 190, 196, 202, 206, 218, 222, 237, 240, 248, 249, 252, 262, 271, 272, 292, 296, 302, 302, 321, 327, 330, 336, 362, 368, 375, 376, 392, 392, 400, 403, 406, 410, 412, 424, 426, 431, 455, 463, 466, 474, 485, 487, 508, 511, 548, 556, 648, 648, 671, 672, 710, 715, 754, 758, 771, 773, 774, 781, 795, 805, 839, 842], "ζ = 1/2": [47, 47, 47, 47, 91, 91, 101, 101, 124, 124, 140, 140, 146, 146, 149, 149, 166, 166, 181, 181, 182, 182, 188, 188, 205, 205, 219, 219, 240, 240, 251, 251, 261, 261, 266, 266, 298, 298, 302, 302, 322, 322, 333, 333, 363, 363, 375, 375, 397, 397, 400, 400, 409, 409, 418, 418, 425, 425, 465, 465, 466, 466, 486, 486, 510, 510, 552, 552, 648, 648, 671, 671, 712, 712, 757, 757, 772, 772, 775, 775, 801, 801, 841, 841]}, "(0, ζ, 0)": {"ζ = 0": [0, 0, 0, 77, 81, 81, 120, 123, 125, 126, 126, 137, 143, 145, 145, 158, 159, 171, 176, 183, 193, 196, 199, 199, 200, 200, 211, 213, 231, 240, 244, 246, 259, 261, 275, 276, 288, 293, 302, 312, 328, 331, 337, 349, 362, 370, 376, 377, 380, 388, 389, 401, 403, 404, 410, 417, 426, 426, 438, 466, 477, 484, 487, 495, 508, 511, 530, 546, 648, 671, 672, 709, 717, 740, 752, 756, 768, 771, 772, 774, 789, 798, 806, 839], "ζ = 1/4*": [40, 43, 77, 83, 100, 102, 113, 113, 118, 120, 130, 133, 140, 152, 158, 163, 166, 169, 176, 181, 189, 191, 194, 199, 207, 213, 215, 221, 239, 239, 241, 260, 261, 266, 268, 278, 287, 298, 305, 311, 323, 333, 339, 342, 358, 360, 369, 372, 372, 377, 385, 398, 403, 409, 410, 424, 424, 444, 444, 460, 473, 480, 483, 490, 515, 515, 527, 541, 661, 680, 680, 706, 719, 742, 748, 753, 768, 770, 772, 773, 790, 797, 806, 829], "ζ = 1/2": [80, 80, 81, 81, 98, 98, 110, 110, 131, 131, 143, 143, 146, 146, 154, 154, 164, 164, 184, 184, 185, 185, 195, 195, 220, 220, 222, 222, 239, 239, 261, 261, 265, 265, 275, 275, 292, 292, 310, 310, 322, 322, 344, 344, 354, 354, 367, 367, 369, 369, 372, 372, 415, 415, 415, 415, 448, 448, 453, 453, 472, 472, 481, 481, 521, 521, 529, 529, 680, 680, 695, 695, 734, 734, 747, 747, 769, 769, 773, 773, 794, 794, 813, 813]}, "(0, 0, ζ)": {"ζ = 0": [0, 0, 0, 77, 81, 81, 120, 122, 125, 126, 126, 137, 143, 145, 145, 158, 159, 171, 174, 176, 183, 196, 199, 199, 200, 200, 205, 214, 231, 240, 244, 246, 252, 261, 275, 276, 293, 302, 302, 308, 312, 329, 331, 337, 349, 376, 377, 380, 388, 389, 401, 401, 403, 407, 410, 417, 426, 438, 446, 463, 466, 477, 485, 487, 511, 530, 546, 582, 648, 648, 671, 672, 709, 717, 740, 754, 768, 771, 774, 789, 798, 806, 817, 854], "ζ = 1/4*": [49, 53, 86, 88, 89, 96, 113, 114, 119, 123, 133, 133, 142, 143, 146, 162, 170, 175, 179, 179, 185, 188, 193, 193, 199, 202, 207, 217, 220, 239, 241, 259, 260, 260, 265, 275, 300, 303, 303, 308, 310, 315, 317, 324, 346, 352, 354, 376, 379, 381, 385, 400, 405, 409, 421, 423, 437, 441, 456, 458, 465, 468, 483, 494, 518, 525, 557, 580, 651, 652, 667, 669, 712, 720, 735, 752, 774, 779, 779, 785, 802, 810, 811, 842], "ζ = 1/2": [84, 84, 92, 92, 101, 101, 116, 116, 117, 117, 127, 127, 152, 152, 153, 153, 167, 167, 176, 176, 183, 183, 203, 203, 204, 204, 208, 208, 228, 228, 245, 245, 264, 264, 282, 282, 291, 291, 303, 303, 317, 317, 319, 319, 332, 332, 339, 339, 369, 369, 391, 391, 413, 413, 432, 432, 444, 444, 453, 453, 461, 461, 492, 492, 521, 521, 572, 572, 658, 658, 661, 661, 718, 718, 740, 740, 779, 779, 781, 781, 809, 809, 823, 823]}}, "density_of_states": {"bin_width_cm-1": 50, "percent_of_modes": [0, 5, 11, 12, 8, 9, 9, 7, 7, 8, 4, 1, 0, 5, 4, 6, 4, 0]}, "mean_frequency_cm-1": 371, "mean_frequency_by_element_cm-1": {"Li": 300, "In": 174, "Ge": 297, "O": 456}, "debye_temperature_of_the_mean_frequency_K": 711, "widest_gap_cm-1": 66, "branch_groups": [{"branches": 64, "range_cm-1": [0, 495], "kinetic_energy_percent": {"O": 48, "In": 19, "Li": 18, "Ge": 15}}, {"branches": 4, "range_cm-1": [508, 582], "kinetic_energy_percent": {"O": 85}}, {"branches": 8, "range_cm-1": [648, 758], "kinetic_energy_percent": {"O": 87, "Ge": 12}}, {"branches": 8, "range_cm-1": [768, 854], "kinetic_energy_percent": {"O": 88, "Ge": 11}}], "zero_point_energy_meV_per_atom": 68.9, "vibrational_free_energy_meV_per_atom": {"50 K": 69, "100 K": 67, "200 K": 59, "298 K": 43, "600 K": -42, "1000 K": -209}, "vibrational_entropy_J_per_K_mol_atoms": {"50 K": 1.0, "100 K": 4.5, "200 K": 12.3, "298 K": 19.0, "600 K": 33.8, "1000 K": 45.9}, "isochoric_heat_capacity_J_per_K_mol_atoms": {"50 K": 2.6, "100 K": 7.7, "200 K": 14.9, "298 K": 18.8, "600 K": 22.9, "1000 K": 24.2}, "isochoric_specific_heat_at_298_K_J_per_g_K": 0.509, "mean_on_site_force_constant_N_per_m": {"Li": 41, "In": 272, "Ge": 589, "O": 241}, "rms_displacement_along_one_axis_at_298_K_Å": {"Li": 0.145, "In": 0.067, "Ge": 0.067, "O": 0.086}, "rms_displacement_along_one_axis_at_0_K_Å": {"Li": 0.097, "In": 0.033, "Ge": 0.036, "O": 0.057}, "rms_displacement_by_axis_at_298_K_Å": {"Li": {"a": 0.169, "b": 0.141, "c": 0.12}, "In": {"a": 0.065, "b": 0.066, "c": 0.069}, "Ge": {"a": 0.067, "b": 0.072, "c": 0.063}, "O": {"a": 0.086, "b": 0.091, "c": 0.079}}}, "ground_state": {"method": "r²SCAN", "program": "dft", "energy_above_hull_meV_per_atom": 0, "magnetic_order": "none"}, "notes_on_the_results": {"notes": ["The zone's boundary is listed only where a wave doubles the cell. The softest mode there has 45% of its kinetic energy on In, 28% on Ge and 23% on O, and moves the atoms mostly along b. Li moves furthest."]}, "run_times": {"this_property": ["r²SCAN single point (28 atoms, 64 k-points): 27 s on 4 vCPUs (AMD EPYC).", "r²SCAN single point, 114 runs: from 11 s (28 atoms, 64 k-points) to 42 s (56 atoms, 32 k-points) on 16 vCPUs (AMD EPYC), summing to 44 min.", "r²SCAN DFPT permittivity and Born charges with their ground state (28 atoms, 36 k-points, further k-points of its own for the field's response): 25 s on 16 vCPUs (AMD EPYC).", "phonopy, phonon spectrum and thermal properties from given force constants (28 atoms): 12 s on 4 vCPUs (Intel Xeon).", "phonopy, phonon density of states from given force constants (28 atoms): 2 s on 4 vCPUs (Intel Xeon).", "phonopy, phonon dispersion from given force constants (28 atoms): 2 s on 4 vCPUs (Intel Xeon).", "Together these used 12 vCPU-hours."]}}